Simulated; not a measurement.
{"formula": "RbKIn2O2", "space_group": "Cm", "property": "orbital make-up of the electronic states", "method": {"name": "r²SCAN, with Löwdin's projections of the states", "program": "our DFT code", "known_error": "In our tests on 61 crystals, our DFT code and VASP agreed within 0.05 eV on a centre and 1 point on a share nine times in ten, but another choice of orbitals often changes a share by 10 to 60% of itself, and typically moves a centre by 0.1 eV, or by 0.3 for an early metal's d and 0.7 for a metal's p."}, "notes": ["Our DFT code projects the states on free atoms' orbitals, made orthogonal by Löwdin's method, and our own script averages over energy, so counts and shares are approximate.", "A shell's centre is the mean energy of the middle 80% of its filled states, over all its element's atoms, and its marks are the means around their 10% and 90% points. Its count includes its share of the bonds, so a formally empty shell has one too.", "What a shell has below the lowest energy that is counted, as in the 2s bands of N, O and F, is left out, so its count can be short.", "Energies are from the valence-band top, and states are counted down to −12 eV, or −17 for Rb 4p, K 3p and In 5s. A shell may have gaps between its marks, so its centre is a mean and needn't be a level. Weight in a distant band can pull a mark far out, and the centre too.", "The shares of the highest filled and the lowest empty state are means over any states that are degenerate with them. Those within 0.3 eV can differ, since a flatter band nearby can outweigh that state.", "The rest of the states lies in shells that aren't named, such as most elements' outer s, or in no orbital, as between the atoms. At the lowest empty state it is so large that the named shells are a poor description. Most metals' empty p shells aren't projected on, so their neighbours' counts and shares take in part of that weight.", "These states are calculated without spin–orbit coupling, which would split In 5p and Rb 4p.", "The remaining notes are on the crystal's structure and ground state.", "The gap of an oxide of Zn, Cd, In or tetravalent Sn in r²SCAN is often half the real one."], "structure": {"cell": {"a": 13.467, "b": 3.508, "c": 6.362, "beta": 106}, "sites": [["Rb", "2a", 0, 0, 0], ["K", "2a", 0.2371, 0, 0.6796], ["In", "2a", 0.4642, 0, 0.4867], ["In", "2a", 0.7648, 0, 0.1918], ["O", "2a", 0.365, 0, 0.1467], ["O", "2a", 0.8625, 0, 0.5353]], "relaxed_in": "r²SCAN", "starting_structure": "a calculated one from the Open Quantum Materials Database"}, "values": {"filled_shells": {"Rb 4p": {"electrons_per_atom": 5.9, "centre_eV": -11.95, "lower_mark_eV": -12.4, "upper_mark_eV": -11.7}, "K 3p": {"electrons_per_atom": 6.0, "centre_eV": -14.82, "lower_mark_eV": -15.0, "upper_mark_eV": -14.6}, "In 5s": {"electrons_per_atom": 1.3, "centre_eV": -3.77, "lower_mark_eV": -5.7, "upper_mark_eV": -0.5}, "In 5p": {"electrons_per_atom": 1.2, "centre_eV": -2.38, "lower_mark_eV": -4.7, "upper_mark_eV": -0.5}, "O 2p": {"electrons_per_atom": 5.0, "centre_eV": -3.49, "lower_mark_eV": -5.6, "upper_mark_eV": -1.8}}, "shares_within_0.3_eV_of_the_valence_band_top_percent": {"In 5s": 43, "In 5p": 29, "O 2p": 24, "the rest": 4}, "shares_within_0.3_eV_of_the_conduction_band_bottom_percent": {"In 5p": 54, "O 2p": 7, "In 5s": 3, "the rest": 36}, "shares_of_the_highest_filled_state_percent": {"In 5s": 48, "In 5p": 27, "O 2p": 23, "the rest": 3}, "shares_of_the_lowest_empty_state_percent": {"In 5p": 53, "O 2p": 6, "In 5s": 2, "the rest": 40}}, "ground_state": {"method": "r²SCAN", "program": "our DFT code", "energy_above_hull_meV_per_atom": 45, "magnetic_order": "none"}, "notes_on_the_results": {"notes": ["The highest energy at which Rb 4p holds most of the states is −11.51 eV, and the next band begins 5.45 eV above that. The highest energy at which K 3p holds most of the states is −14.61 eV, and the next band begins 0.10 eV above that."]}, "run_times": {"this_property": ["Our DFT code, r²SCAN single point with density of states (6 atoms, 405 k-points, 2,304-point k-mesh for the density of states): 71 s on 16 vCPUs (Intel Xeon)."]}}